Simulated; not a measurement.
{"formula": "Zn3TeS2", "space_group": "Cc", "property": "self-trapping of a carrier as a small polaron", "of": {"carrier": "hole"}, "method": {"name": "r²SCAN supercell at one k-point, searched from several distortions in PBEsol, with the carrier's self-interaction avoided by taking its energy from an orbital of the distorted, neutral cell and its forces from a run with a twentieth of it", "program": "VASP 6.6.1, with our DFT code for the permittivities", "known_error": "In 34 cases in oxides and halides, of which only three were free holes, it agreed with measurement on whether a carrier traps itself."}, "notes": ["Only a few of the crystal's bonds and sites were distorted, so a trap elsewhere isn't ruled out.", "The values leave out spin–orbit coupling.", "The remaining notes are on the crystal's structure and ground state.", "The gap in r²SCAN is typically 20 to 30% too narrow, by our tests."], "values": {"trapping_energy_eV": 0.0}, "structure": {"cell": {"a": 6.892, "b": 11.947, "c": 6.883, "beta": 109.35}, "sites": [["Zn", "4a", 0, 0.0813, 0], ["Zn", "4a", 0.0364, 0.2355, 0.5024], ["Zn", "4a", 0.0448, 0.3992, 0.0326], ["Te", "4a", 0.4021, 0.0859, 0.1348], ["S", "4a", 0.4005, 0.2568, 0.6369], ["S", "4a", 0.4021, 0.4171, 0.1359]], "relaxed_in": "r²SCAN", "starting_structure": "a calculated one from the Alexandria database"}, "ground_state": {"method": "r²SCAN", "program": "our DFT code", "energy_above_hull_meV_per_atom": 42, "magnetic_order": "none"}, "notes_on_the_results": {"notes": ["The supercell has 48 atoms, and its images lie 10.5 Å apart. In that cell, at one mean-value k-point, away from Γ, VASP relaxed six starting distortions with PBEsol, in which none bound the hole, and then the likeliest of them with r²SCAN. In r²SCAN, at that k-point, the undistorted cell's highest filled orbital is 46% on Te, 31% on S and 23% on Zn, counting only what lies within spheres about the atoms.", "No self-trapped hole was found. From the likeliest starting structure it spread too far to count as localised in both functionals, even when the forces that it exerts on the atoms were artificially increased. So the trapping energy is given as 0. A large polaron, wider than the cell, isn't ruled out.", "A starting distortion around a single atom was calculated for Te, S and Zn. A lower state may have been missed, since the starting structures covered one of the three sites of Zn. The valence-band top is mixed with Zn's 3d levels, which r²SCAN puts too high. That favours a free hole, so a hole that would trap itself may have been missed."]}, "run_times": {"this_property": ["Our DFT code, r²SCAN single point (12 atoms, 36 k-points): 11 s on 4 vCPUs (Intel Xeon 6975P-C).", "Our DFT code, r²SCAN DFPT Γ-point phonons, permittivity and Born charges with their ground state (12 atoms, 4×4×4 k-mesh, further k-points of its own for the field's response): 1.8 min on 16 vCPUs (AMD EPYC)."]}}